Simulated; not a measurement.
{"formula": "BaMgIn", "space_group": "P4/nmm", "property": "relaxed structure and formation energy", "method": {"name": "r²SCAN", "program": "dft", "known_error": "On alloys and other crystals with few anions or none in our tests, it missed measured formation enthalpies by 0.05 eV per atom and volumes by 1.5% on average. Its competing phases and elements may have used any of our builds. Put on one zero, their energies agreed within 0.13 meV per atom in nine of ten, but about one magnetic run in fifty ended in another state."}, "notes": ["A learned potential took the relaxation's first steps, and DFT finished it. No distortion of lower symmetry was looked for, except any that an order of spins or orbitals brings, so the crystal may be unstable against one.", "The hull is built from a list of measured and predicted phases of these elements, in the same method. Most of those were relaxed by a learned potential and then loosely by DFT, which in a few left the potential's cell as it was.", "The states at the Fermi level are averaged over about 0.1 eV.", "The formation energy is relative to bcc Ba, hcp Mg and tetragonal In.", "Our list of phases has no other structure of this formula, so none was compared."], "values": {"formation_energy_eV_per_atom": -0.44, "energy_above_hull_meV_per_atom": 0, "cohesive_energy_eV_per_atom": 2.49, "band_gap_eV": 0.0, "states_at_fermi_level_per_eV_per_atom": 0.64, "unenhanced_sommerfeld_coefficient_mJ_per_K2_per_mol_of_atoms": 1.51, "density_g_per_cm3": 4.44, "volume_Å3_per_atom": 34.49, "magnetic_order": "none", "dimensions_of_bonding": 3, "is_polar": false, "nearest_neighbours_Å": {"Mg–In": 3.02, "Ba–In": 3.69}, "neighbours": {"Ba": "5 In (4 at 3.69 and 1 at 3.83 Å), 4 Mg at 3.71 Å and 4 Ba at 4.51 Å [1 more In at 4.42 Å]", "Mg": "4 In at 3.02 Å, 4 Mg at 3.54 Å and 4 Ba at 3.71 Å [distorted cuboctahedron]", "In": "4 Mg at 3.02 Å and 5 Ba (4 at 3.69 and 1 at 3.83 Å)"}, "lowest_mixture_of_other_formulas": [{"formula": "Ba2MgIn3", "space_group": "Cm", "share_of_atoms": 0.531, "formation_energy_eV_per_atom": -0.542, "structure_is_from": "Alexandria"}, {"formula": "Ba2MgIn", "space_group": "Cmcm", "share_of_atoms": 0.271, "formation_energy_eV_per_atom": -0.375, "structure_is_from": "Alexandria"}, {"formula": "Ba2Mg17", "space_group": "R-3m", "share_of_atoms": 0.198, "formation_energy_eV_per_atom": -0.068, "structure_is_from": "the Materials Project"}], "energy_above_that_mixture_meV_per_atom": -37}, "structure": {"origin_choice": 2, "cell": {"a": 5.008, "c": 8.252}, "sites": [["Ba", "2c", 0.25, 0.25, 0.3312], ["Mg", "2a", 0.75, 0.25, 0], ["In", "2c", 0.25, 0.25, 0.7955]], "relaxed_in": "r²SCAN", "before_relaxation": {"source": "a calculated one from the Alexandria database", "space_group": "P4/nmm", "origin_choice": 2, "cell": {"a": 5.015, "c": 8.3}, "sites": [["Ba", "2c", 0.25, 0.25, 0.3315], ["Mg", "2a", 0.75, 0.25, 0], ["In", "2c", 0.25, 0.25, 0.7927]]}}, "notes_on_the_results": {"notes": ["The relaxed crystal is itself among the listed phases, one from Alexandria.", "No lower state came from starting with parallel or opposed spins."]}, "run_times": {"relaxation_and_ground_state": ["The learned potential PET-MAD, first guess at the structure, which DFT may not use (6 atoms): 12 s on 4 vCPUs (AMD EPYC).", "r²SCAN single point, 10 runs: from 7 s (6 atoms, 150 k-points, light settings) to 20 s (12 atoms, 100 k-points, spin-polarised, light settings) on 4 vCPUs (AMD EPYC), summing to 1.9 min.", "r²SCAN single point, 2 runs (12 atoms, 96 k-points, spin-polarised, light settings): 8 to 15 s each on 16 vCPUs (AMD EPYC).", "r²SCAN relaxation (6 atoms, 192 k-points, 5 steps): 15 s on 4 vCPUs (AMD EPYC).", "r²SCAN single point with band energies (6 atoms, 216 k-points, bands at 123 k-points): 19 s on 4 vCPUs (AMD EPYC).", "Together these used 17 vCPU-minutes."]}}